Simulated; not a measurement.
{"formula": "La3InGe", "space_group": "Fmmm", "property": "relaxed structure and formation energy", "method": {"name": "r²SCAN", "program": "dft", "known_error": "On alloys and other crystals with few anions or none in our tests, it missed measured formation enthalpies by 0.05 eV per atom and volumes by 1.5% on average. Its competing phases and elements may have used any of our builds. Put on one zero, their energies agreed within 0.13 meV per atom in nine of ten, but about one magnetic run in fifty ended in another state."}, "notes": ["A learned potential took the relaxation's first steps, and DFT finished it. No distortion of lower symmetry was looked for, except any that an order of spins or orbitals brings, so the crystal may be unstable against one.", "The hull is built from a list of measured and predicted phases of these elements, in the same method. Most of those were relaxed by a learned potential and then loosely by DFT, which in a few left the potential's cell as it was.", "The states at the Fermi level are averaged over about 0.1 eV.", "A label such as La1 counts that element's sites, in the structure's order.", "The formation energy is relative to double hcp La, tetragonal In and diamond Ge."], "caution": "Some of these results are doubtful; see the notes after them.", "structure": {"cell": {"a": 7.388, "b": 9.794, "c": 16.71}, "sites": [["La", "8i", 0, 0, 0.1942], ["La", "16m", 0, 0.1981, 0.4004], ["In", "8g", 0.1949, 0, 0], ["Ge", "8f", 0.25, 0.25, 0.25]], "relaxed_in": "r²SCAN", "before_relaxation": {"source": "a calculated one from the Alexandria database", "space_group": "Fmmm", "cell": {"a": 7.352, "b": 9.741, "c": 16.827}, "sites": [["La", "8i", 0, 0, 0.1927], ["La", "16m", 0, 0.1993, 0.4001], ["In", "8g", 0.197, 0, 0], ["Ge", "8f", 0.25, 0.25, 0.25]]}}, "values": {"formation_energy_eV_per_atom": -0.698, "energy_above_hull_meV_per_atom": 49, "cohesive_energy_eV_per_atom": 4.31, "band_gap_eV": 0.0, "states_at_fermi_level_per_eV_per_atom": 0.67, "unenhanced_sommerfeld_coefficient_mJ_per_K2_per_mol_of_atoms": 1.57, "density_g_per_cm3": 6.64, "volume_Å3_per_atom": 30.23, "magnetic_order": "ferromagnetic", "kind_of_order_is_decided_in_this_method": false, "net_moment_μB_per_formula_unit": 0.54, "dimensions_of_bonding": 3, "is_polar": false, "nearest_neighbours_Å": {"In–In": 2.88, "La–Ge": 3.16}, "neighbours": {"La1": "4 Ge at 3.21 Å, 4 La (2 at 3.35 and 2 at 3.95 Å) and 2 In at 3.55 Å", "La2": "2 Ge at 3.16 Å, 6 La (2 at 3.33 to 3.35 and 4 at 3.83 to 3.95 Å) and 4 In (2 at 3.41 and 2 at 3.69 Å)", "In": "1 In at 2.88 Å and 10 La (4 at 3.41, 2 at 3.55 and 4 at 3.69 Å)", "Ge": "8 La (4 at 3.16 and 4 at 3.21 Å)"}, "shortest_distances_of_other_pairs_Å": {"Ge–Ge": 3.69}, "lowest_mixture_of_other_formulas": [{"formula": "La5In3", "space_group": "I4/mcm", "share_of_atoms": 0.533, "formation_energy_eV_per_atom": -0.547, "structure_is_by_analogy": true}, {"formula": "La4Ge3", "space_group": "I-43d", "share_of_atoms": 0.467, "formation_energy_eV_per_atom": -0.974, "structure_is_by_analogy": true}], "energy_above_that_mixture_meV_per_atom": 49}, "notes_on_the_results": {"notes": ["Another structure of this formula, one from the Materials Project in space group Fmm2, lies 41 meV per atom below the crystal. That structure has a formation energy of −0.738 eV per atom and 31.2 Å³ per atom, and is listed with 40 atoms in its primitive cell. On its own mesh of k-points, that structure's gap is zero in r²SCAN.", "The magnetic order is undecided, since the lowest states are too close to rank with confidence. DFT often gives a metal weak moments that the real one lacks, so this one's may not be real."]}, "run_times": {"relaxation_and_ground_state": ["The learned potential PET-MAD, first guess at the structure, which DFT may not use (10 atoms): 12 s on 4 vCPUs (AMD EPYC).", "r²SCAN single point, 9 runs (10 atoms): from 15 s (135 k-points, light settings) to 80 s (135 k-points, spin-polarised, light settings) on 4 vCPUs (AMD EPYC), summing to 6.1 min.", "r²SCAN single point, 4 runs (spin-polarised): from 14 s (20 atoms, 72 k-points, light settings) to 35 s (10 atoms, 300 k-points) on 16 vCPUs (AMD EPYC), summing to 1.7 min.", "r²SCAN relaxation, 2 runs (10 atoms, 5 steps): 15 s (147 k-points) and 31 s (144 k-points, spin-polarised) on 16 vCPUs (AMD EPYC).", "r²SCAN single point with band energies (10 atoms, 300 k-points, bands at 137 k-points, spin-polarised): 62 s on 16 vCPUs (AMD EPYC).", "Together these used 82 vCPU-minutes."]}}